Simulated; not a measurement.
{"formula": "Y2Rh5InSi2", "space_group": "P4/mbm", "property": "orbital make-up of the electronic states", "method": {"name": "r²SCAN, with Löwdin's projections of the states", "program": "our DFT code", "known_error": "In our tests on 61 crystals, our DFT code and VASP agreed within 0.05 eV on a centre and 1 point on a share nine times in ten, but another choice of orbitals often changes a share by 10 to 60% of itself, and typically moves a centre by 0.1 eV, or by 0.3 for an early metal's d and 0.7 for a metal's p."}, "notes": ["Our DFT code projects the states on free atoms' orbitals, made orthogonal by Löwdin's method, and our own script averages over energy, so counts and shares are approximate.", "A shell's centre is the mean energy of the middle 80% of its filled states, over all its element's atoms, and its marks are the means around their 10% and 90% points. Its count includes its share of the bonds, so a formally empty shell has one too.", "Energies are from the Fermi level, and states are counted down to −12 eV, or −17 for Y 4d, In 5s, In 5p and Si 3p. A shell may have gaps between its marks, so its centre is a mean and needn't be a level. Weight in a distant band can pull a mark far out, and the centre too.", "Densities of states are of both spins, and are converged to about 5%, except beside narrow peaks and in dips. Those at the Fermi level are averaged over about 0.1 eV, so beside a steep edge they take in its tail.", "The rest of the states lies in shells that aren't named, such as most elements' outer s, or in no orbital, as between the atoms. Most metals' empty p shells aren't projected on, so their neighbours' counts and shares take in part of that weight.", "The d shell of Y is wide enough to take in part of the neighbours' states, so its weight in the filled states and at the Fermi level can be too high.", "These states are calculated without spin–orbit coupling, which would split In 5p."], "values": {"filled_shells": {"Y 4d": {"electrons_per_atom": 2.0, "centre_eV": -3.3, "lower_mark_eV": -7.1, "upper_mark_eV": -0.9}, "Rh 4d": {"electrons_per_atom": 8.4, "centre_eV": -3.09, "lower_mark_eV": -5.2, "upper_mark_eV": -1.6}, "In 5s": {"electrons_per_atom": 1.1, "centre_eV": -6.52, "lower_mark_eV": -7.7, "upper_mark_eV": -3.7}, "In 5p": {"electrons_per_atom": 2.2, "centre_eV": -3.12, "lower_mark_eV": -6.0, "upper_mark_eV": -0.9}, "Si 3p": {"electrons_per_atom": 2.7, "centre_eV": -4.64, "lower_mark_eV": -6.4, "upper_mark_eV": -1.6}}, "states_at_the_fermi_level_per_eV_per_atom": 0.28, "mean_states_per_eV_per_atom_in_ranges_from_the_fermi_level": {"−1.5 to 0 eV": 0.38, "−0.3 to 0 eV": 0.22, "0 to 0.3 eV": 0.39, "0 to 1.5 eV": 0.66}, "shares_at_the_fermi_level_percent": {"Rh 4d": 46, "Y 4d": 21, "Si 3p": 9, "In 5p": 6, "In 5s": 1, "the rest": 16}, "states_at_the_fermi_level_per_eV_per_atom_of_its_element": {"Y 4d": 0.3, "Rh 4d": 0.25, "In 5s": 0.037, "In 5p": 0.17, "Si 3p": 0.13}}, "structure": {"cell": {"a": 9.775, "c": 3.486}, "sites": [["Y", "4g", 0.1758, 0.6758, 0], ["Rh", "2c", 0, 0.5, 0.5], ["Rh", "8j", 0.0698, 0.2188, 0.5], ["In", "2a", 0, 0, 0], ["Si", "4g", 0.3781, 0.8781, 0]], "relaxed_in": "r²SCAN", "starting_structure": "a calculated one from the Alexandria database"}, "ground_state": {"method": "r²SCAN", "program": "our DFT code", "energy_above_hull_meV_per_atom": 0, "magnetic_order": "none"}, "notes_on_the_results": {"notes": ["Within 1.5 eV of the Fermi level the density of states, per eV and atom and averaged over about 0.1 eV, is highest (0.88) at +0.80 eV. Within 1.5 eV of the Fermi level it is lowest (0.19) at −0.50 eV."]}, "run_times": {"this_property": ["Our DFT code, r²SCAN single point with density of states (20 atoms, 160 k-points, 931-point k-mesh for the density of states): 76 s on 16 vCPUs (Intel Xeon)."]}}